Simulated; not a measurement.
{"series": "dissociative adsorption, as the cover of the other sites changes (reaction: Ge₂H₆(g) → GeH₃* + GeH₃*; crystal: Si; face: (001)-2×1; at the two atoms of one dimer (bare Si and bare Si))", "what_changes": "the cover of the other sites", "about": "These values are gathered from the members' own records, and the series may have further members that aren't given here. A pair of members is compared in the methods that have both. The methods disagree on it if two put it in opposite orders, each by more than any stated margin, and it's otherwise too close to tell if one is within that margin. Signs are counted likewise. A percentage is null where the mean size is within the margin. Agreement between methods doesn't show that they're right.", "quantities": [{"quantity": "the barrier from the lowest earlier minimum on the surface to the saddle, in eV", "methods_and_checks": [{"for": ["Br", "Cl"], "about": "Plane-wave PAW DFT on slabs in the DFT code, with no zero-point terms. A learned potential proposed the structures, r²SCAN+rVV10 converged them, and any other method is a single point on those. This sort of step missed our check against measurements. Against 3 measured activation energies of hydrides' and HCl's sticking on Si(001) and Ge(001), with zero-point terms added and the lowest of our mechanisms for each, r²SCAN+rVV10 was off by 0.33 eV on average (98% of their mean size), and too low in each. On the same structures the error was 0.26 eV (77%) in HSE06-D3(BJ), 0.21 eV (62%) in rev-vdW-DF2, 0.19 eV (57%) in RPBE. An apparent activation energy of sticking is only a rough measure of the saddle's energy from the gas. RPBE has no dispersion term, so can put a state that dispersion binds, as it does a large adsorbed molecule, far too high. The methods' agreement is therefore also counted without it. A value “on a cluster” is a hybrid's on the slab, corrected to the named method on a cluster that is cut from it, and so isn't independent of that hybrid's."}, {"for": ["H"], "about": "Plane-wave PAW DFT on slabs in the DFT code, with no zero-point terms. A learned potential proposed the structures, r²SCAN+rVV10 converged them, and any other method is a single point on those. This sort of step missed our check against measurements. Against 3 measured activation energies of hydrides' and HCl's sticking on Si(001) and Ge(001), with zero-point terms added and the lowest of our mechanisms for each, r²SCAN+rVV10 was off by 0.33 eV on average (98% of their mean size), and too low in each. On the same structures the error was 0.26 eV (77%) in HSE06-D3(BJ), 0.21 eV (62%) in rev-vdW-DF2, 0.19 eV (57%) in RPBE. An apparent activation energy of sticking is only a rough measure of the saddle's energy from the gas. RPBE has no dispersion term, so can put a state that dispersion binds, as it does a large adsorbed molecule, far too high. The methods' agreement is therefore also counted without it."}], "members": [{"member": "Br", "note": "Its own record lists a doubt.", "r²SCAN+rVV10": 0.65, "HSE06-D3(BJ)": 0.55, "rev-vdW-DF2": 0.64, "RPBE": 1.08, "ωB97M-V on a cluster": 0.58}, {"member": "Cl", "note": "Its own record lists a doubt.", "r²SCAN+rVV10": 0.87, "HSE06-D3(BJ)": 0.84, "rev-vdW-DF2": 0.87, "RPBE": 1.2, "ωB97M-V on a cluster": 1.02}, {"member": "H", "note": "No path was found."}], "agreement": {"margin": 0.03, "all methods but RPBE and ωB97M-V on a cluster": {"on_each_member's_sign": {"agree": 2, "disagree": 0}, "on_each_pair's_order": {"agree": 1, "disagree": 0}}, "all methods": {"on_each_member's_sign": {"agree": 2, "disagree": 0}, "on_each_pair's_order": {"agree": 1, "disagree": 0}}, "HSE06-D3(BJ) against r²SCAN+rVV10": {"on_each_member's_sign": {"agree": 2, "disagree": 0}, "on_each_pair's_order": {"agree": 1, "disagree": 0}, "mean_difference": -0.065, "mean_absolute_difference_as_percent_of_the_mean_size": 8.6, "mean_absolute_difference_in_changes_between_members_as_percent_of_their_mean_size": 31.8}, "rev-vdW-DF2 against r²SCAN+rVV10": {"on_each_member's_sign": {"agree": 2, "disagree": 0}, "on_each_pair's_order": {"agree": 1, "disagree": 0}, "mean_difference": -0.005, "mean_absolute_difference_as_percent_of_the_mean_size": 0.7, "mean_absolute_difference_in_changes_between_members_as_percent_of_their_mean_size": 4.5}, "RPBE against r²SCAN+rVV10": {"on_each_member's_sign": {"agree": 2, "disagree": 0}, "on_each_pair's_order": {"agree": 1, "disagree": 0}, "mean_difference": 0.38, "mean_absolute_difference_as_percent_of_the_mean_size": 50.0, "mean_absolute_difference_in_changes_between_members_as_percent_of_their_mean_size": 45.5}, "ωB97M-V on a cluster against r²SCAN+rVV10": {"on_each_member's_sign": {"agree": 2, "disagree": 0}, "on_each_pair's_order": {"agree": 1, "disagree": 0}, "mean_difference": 0.04, "mean_absolute_difference_as_percent_of_the_mean_size": 14.5, "mean_absolute_difference_in_changes_between_members_as_percent_of_their_mean_size": 100.0}}}, {"quantity": "the largest rise on the whole way from the reactants to the products, any desorption included, in eV", "methods_and_checks": [{"for": ["Br", "Cl"], "about": "Plane-wave PAW DFT on slabs in the DFT code, with no zero-point terms. A learned potential proposed the structures, r²SCAN+rVV10 converged them, and any other method is a single point on those. This sort of step missed our check against measurements. Against 3 measured activation energies of hydrides' and HCl's sticking on Si(001) and Ge(001), with zero-point terms added and the lowest of our mechanisms for each, r²SCAN+rVV10 was off by 0.33 eV on average (98% of their mean size), and too low in each. On the same structures the error was 0.26 eV (77%) in HSE06-D3(BJ), 0.21 eV (62%) in rev-vdW-DF2, 0.19 eV (57%) in RPBE. An apparent activation energy of sticking is only a rough measure of the saddle's energy from the gas. RPBE has no dispersion term, so can put a state that dispersion binds, as it does a large adsorbed molecule, far too high. The methods' agreement is therefore also counted without it. A value “on a cluster” is a hybrid's on the slab, corrected to the named method on a cluster that is cut from it, and so isn't independent of that hybrid's."}, {"for": ["H"], "about": "Plane-wave PAW DFT on slabs in the DFT code, with no zero-point terms. A learned potential proposed the structures, r²SCAN+rVV10 converged them, and any other method is a single point on those. This sort of step missed our check against measurements. Against 3 measured activation energies of hydrides' and HCl's sticking on Si(001) and Ge(001), with zero-point terms added and the lowest of our mechanisms for each, r²SCAN+rVV10 was off by 0.33 eV on average (98% of their mean size), and too low in each. On the same structures the error was 0.26 eV (77%) in HSE06-D3(BJ), 0.21 eV (62%) in rev-vdW-DF2, 0.19 eV (57%) in RPBE. An apparent activation energy of sticking is only a rough measure of the saddle's energy from the gas. RPBE has no dispersion term, so can put a state that dispersion binds, as it does a large adsorbed molecule, far too high. The methods' agreement is therefore also counted without it."}], "members": [{"member": "Br", "note": "Its own record lists a doubt.", "r²SCAN+rVV10": 0.65, "HSE06-D3(BJ)": 0.55, "rev-vdW-DF2": 0.64, "RPBE": 1.18, "ωB97M-V on a cluster": 0.58}, {"member": "Cl", "note": "Its own record lists a doubt.", "r²SCAN+rVV10": 0.87, "HSE06-D3(BJ)": 0.84, "rev-vdW-DF2": 0.87, "RPBE": 1.2, "ωB97M-V on a cluster": 1.02}, {"member": "H", "note": "No path was found."}], "agreement": {"margin": 0.03, "all methods but RPBE and ωB97M-V on a cluster": {"on_each_member's_sign": {"agree": 2, "disagree": 0}, "on_each_pair's_order": {"agree": 1, "disagree": 0}}, "all methods": {"on_each_member's_sign": {"agree": 2, "disagree": 0}, "on_each_pair's_order": {"agree": 0, "disagree": 0, "too_close_to_tell": 1}}, "HSE06-D3(BJ) against r²SCAN+rVV10": {"on_each_member's_sign": {"agree": 2, "disagree": 0}, "on_each_pair's_order": {"agree": 1, "disagree": 0}, "mean_difference": -0.065, "mean_absolute_difference_as_percent_of_the_mean_size": 8.6, "mean_absolute_difference_in_changes_between_members_as_percent_of_their_mean_size": 31.8}, "rev-vdW-DF2 against r²SCAN+rVV10": {"on_each_member's_sign": {"agree": 2, "disagree": 0}, "on_each_pair's_order": {"agree": 1, "disagree": 0}, "mean_difference": -0.005, "mean_absolute_difference_as_percent_of_the_mean_size": 0.7, "mean_absolute_difference_in_changes_between_members_as_percent_of_their_mean_size": 4.5}, "RPBE against r²SCAN+rVV10": {"on_each_member's_sign": {"agree": 2, "disagree": 0}, "on_each_pair's_order": {"agree": 0, "disagree": 0, "too_close_to_tell": 1}, "mean_difference": 0.43, "mean_absolute_difference_as_percent_of_the_mean_size": 56.6, "mean_absolute_difference_in_changes_between_members_as_percent_of_their_mean_size": 90.9}, "ωB97M-V on a cluster against r²SCAN+rVV10": {"on_each_member's_sign": {"agree": 2, "disagree": 0}, "on_each_pair's_order": {"agree": 1, "disagree": 0}, "mean_difference": 0.04, "mean_absolute_difference_as_percent_of_the_mean_size": 14.5, "mean_absolute_difference_in_changes_between_members_as_percent_of_their_mean_size": 100.0}}}, {"quantity": "the saddle's energy from the gas, in eV", "methods_and_checks": [{"for": ["Br", "Cl"], "about": "Plane-wave PAW DFT on slabs in the DFT code, with no zero-point terms. A learned potential proposed the structures, r²SCAN+rVV10 converged them, and any other method is a single point on those. This sort of step missed our check against measurements. Against 3 measured activation energies of hydrides' and HCl's sticking on Si(001) and Ge(001), with zero-point terms added and the lowest of our mechanisms for each, r²SCAN+rVV10 was off by 0.33 eV on average (98% of their mean size), and too low in each. On the same structures the error was 0.26 eV (77%) in HSE06-D3(BJ), 0.21 eV (62%) in rev-vdW-DF2, 0.19 eV (57%) in RPBE. An apparent activation energy of sticking is only a rough measure of the saddle's energy from the gas. RPBE has no dispersion term, so can put a state that dispersion binds, as it does a large adsorbed molecule, far too high. The methods' agreement is therefore also counted without it. A value “on a cluster” is a hybrid's on the slab, corrected to the named method on a cluster that is cut from it, and so isn't independent of that hybrid's."}, {"for": ["H"], "about": "Plane-wave PAW DFT on slabs in the DFT code, with no zero-point terms. A learned potential proposed the structures, r²SCAN+rVV10 converged them, and any other method is a single point on those. This sort of step missed our check against measurements. Against 3 measured activation energies of hydrides' and HCl's sticking on Si(001) and Ge(001), with zero-point terms added and the lowest of our mechanisms for each, r²SCAN+rVV10 was off by 0.33 eV on average (98% of their mean size), and too low in each. On the same structures the error was 0.26 eV (77%) in HSE06-D3(BJ), 0.21 eV (62%) in rev-vdW-DF2, 0.19 eV (57%) in RPBE. An apparent activation energy of sticking is only a rough measure of the saddle's energy from the gas. RPBE has no dispersion term, so can put a state that dispersion binds, as it does a large adsorbed molecule, far too high. The methods' agreement is therefore also counted without it."}], "members": [{"member": "Br", "note": "Its own record lists a doubt.", "r²SCAN+rVV10": -0.09, "HSE06-D3(BJ)": -0.4, "rev-vdW-DF2": -0.08, "RPBE": 1.18, "ωB97M-V on a cluster": -0.26}, {"member": "Cl", "note": "Its own record lists a doubt.", "r²SCAN+rVV10": 0.09, "HSE06-D3(BJ)": -0.13, "rev-vdW-DF2": 0.08, "RPBE": 1.13, "ωB97M-V on a cluster": 0.15}, {"member": "H", "note": "No path was found."}], "agreement": {"margin": 0.03, "all methods but RPBE and ωB97M-V on a cluster": {"on_each_member's_sign": {"agree": 1, "disagree": 1}, "on_each_pair's_order": {"agree": 1, "disagree": 0}}, "all methods": {"on_each_member's_sign": {"agree": 0, "disagree": 2}, "on_each_pair's_order": {"agree": 0, "disagree": 1}}, "HSE06-D3(BJ) against r²SCAN+rVV10": {"on_each_member's_sign": {"agree": 1, "disagree": 1}, "on_each_pair's_order": {"agree": 1, "disagree": 0}, "mean_difference": -0.265, "mean_absolute_difference_as_percent_of_the_mean_size": 294.4, "mean_absolute_difference_in_changes_between_members_as_percent_of_their_mean_size": 50.0}, "rev-vdW-DF2 against r²SCAN+rVV10": {"on_each_member's_sign": {"agree": 2, "disagree": 0}, "on_each_pair's_order": {"agree": 1, "disagree": 0}, "mean_difference": 0.0, "mean_absolute_difference_as_percent_of_the_mean_size": 11.1, "mean_absolute_difference_in_changes_between_members_as_percent_of_their_mean_size": 11.1}, "RPBE against r²SCAN+rVV10": {"on_each_member's_sign": {"agree": 1, "disagree": 1}, "on_each_pair's_order": {"agree": 0, "disagree": 1}, "mean_difference": 1.15, "mean_absolute_difference_as_percent_of_the_mean_size": 1283.3, "mean_absolute_difference_in_changes_between_members_as_percent_of_their_mean_size": 127.8}, "ωB97M-V on a cluster against r²SCAN+rVV10": {"on_each_member's_sign": {"agree": 2, "disagree": 0}, "on_each_pair's_order": {"agree": 1, "disagree": 0}, "mean_difference": -0.055, "mean_absolute_difference_as_percent_of_the_mean_size": 127.8, "mean_absolute_difference_in_changes_between_members_as_percent_of_their_mean_size": 127.8}}}, {"quantity": "the adsorption energy, in eV", "methods_and_checks": [{"for": ["Br", "Cl"], "about": "Plane-wave PAW DFT on slabs in the DFT code, with no zero-point terms. A learned potential proposed the structures, r²SCAN+rVV10 converged them, and any other method is a single point on those. This sort of step missed our check against measurements. Against 3 measured activation energies of hydrides' and HCl's sticking on Si(001) and Ge(001), with zero-point terms added and the lowest of our mechanisms for each, r²SCAN+rVV10 was off by 0.33 eV on average (98% of their mean size), and too low in each. On the same structures the error was 0.26 eV (77%) in HSE06-D3(BJ), 0.21 eV (62%) in rev-vdW-DF2, 0.19 eV (57%) in RPBE. An apparent activation energy of sticking is only a rough measure of the saddle's energy from the gas. RPBE has no dispersion term, so can put a state that dispersion binds, as it does a large adsorbed molecule, far too high. The methods' agreement is therefore also counted without it. A value “on a cluster” is a hybrid's on the slab, corrected to the named method on a cluster that is cut from it, and so isn't independent of that hybrid's."}, {"for": ["H"], "about": "Plane-wave PAW DFT on slabs in the DFT code, with no zero-point terms. A learned potential proposed the structures, r²SCAN+rVV10 converged them, and any other method is a single point on those. This sort of step missed our check against measurements. Against 3 measured activation energies of hydrides' and HCl's sticking on Si(001) and Ge(001), with zero-point terms added and the lowest of our mechanisms for each, r²SCAN+rVV10 was off by 0.33 eV on average (98% of their mean size), and too low in each. On the same structures the error was 0.26 eV (77%) in HSE06-D3(BJ), 0.21 eV (62%) in rev-vdW-DF2, 0.19 eV (57%) in RPBE. An apparent activation energy of sticking is only a rough measure of the saddle's energy from the gas. RPBE has no dispersion term, so can put a state that dispersion binds, as it does a large adsorbed molecule, far too high. The methods' agreement is therefore also counted without it."}], "members": [{"member": "Br", "note": "Its own record lists a doubt.", "r²SCAN+rVV10": -0.74, "HSE06-D3(BJ)": -0.95, "rev-vdW-DF2": -0.72, "RPBE": 0.1, "ωB97M-V on a cluster": -0.84}, {"member": "Cl", "note": "Its own record lists a doubt.", "r²SCAN+rVV10": -0.78, "HSE06-D3(BJ)": -0.97, "rev-vdW-DF2": -0.78, "RPBE": -0.07, "ωB97M-V on a cluster": -0.86}, {"member": "H", "r²SCAN+rVV10": -0.52, "HSE06-D3(BJ)": -0.72, "rev-vdW-DF2": -0.52, "RPBE": 0.23}], "agreement": {"margin": 0.03, "all methods but RPBE and ωB97M-V on a cluster": {"on_each_member's_sign": {"agree": 3, "disagree": 0}, "on_each_pair's_order": {"agree": 2, "disagree": 0, "too_close_to_tell": 1}}, "all methods": {"on_each_member's_sign": {"agree": 1, "disagree": 2}, "on_each_pair's_order": {"agree": 2, "disagree": 0, "too_close_to_tell": 1}}, "HSE06-D3(BJ) against r²SCAN+rVV10": {"on_each_member's_sign": {"agree": 3, "disagree": 0}, "on_each_pair's_order": {"agree": 2, "disagree": 0, "too_close_to_tell": 1}, "mean_difference": -0.2, "mean_absolute_difference_as_percent_of_the_mean_size": 29.4, "mean_absolute_difference_in_changes_between_members_as_percent_of_their_mean_size": 7.7}, "rev-vdW-DF2 against r²SCAN+rVV10": {"on_each_member's_sign": {"agree": 3, "disagree": 0}, "on_each_pair's_order": {"agree": 3, "disagree": 0}, "mean_difference": 0.00667, "mean_absolute_difference_as_percent_of_the_mean_size": 1.0, "mean_absolute_difference_in_changes_between_members_as_percent_of_their_mean_size": 7.7}, "RPBE against r²SCAN+rVV10": {"on_each_member's_sign": {"agree": 1, "disagree": 2}, "on_each_pair's_order": {"agree": 3, "disagree": 0}, "mean_difference": 0.767, "mean_absolute_difference_as_percent_of_the_mean_size": 112.7, "mean_absolute_difference_in_changes_between_members_as_percent_of_their_mean_size": 50.0}, "ωB97M-V on a cluster against r²SCAN+rVV10": {"on_each_member's_sign": {"agree": 2, "disagree": 0}, "on_each_pair's_order": {"agree": 0, "disagree": 0, "too_close_to_tell": 1}, "mean_difference": -0.09, "mean_absolute_difference_as_percent_of_the_mean_size": 11.8, "mean_absolute_difference_in_changes_between_members_as_percent_of_their_mean_size": 50.0}}}, {"quantity": "the reaction energy, in eV", "methods_and_checks": [{"for": ["Br", "Cl"], "about": "Plane-wave PAW DFT on slabs in the DFT code, with no zero-point terms. A learned potential proposed the structures, r²SCAN+rVV10 converged them, and any other method is a single point on those. This sort of step missed our check against measurements. Against 3 measured activation energies of hydrides' and HCl's sticking on Si(001) and Ge(001), with zero-point terms added and the lowest of our mechanisms for each, r²SCAN+rVV10 was off by 0.33 eV on average (98% of their mean size), and too low in each. On the same structures the error was 0.26 eV (77%) in HSE06-D3(BJ), 0.21 eV (62%) in rev-vdW-DF2, 0.19 eV (57%) in RPBE. An apparent activation energy of sticking is only a rough measure of the saddle's energy from the gas. RPBE has no dispersion term, so can put a state that dispersion binds, as it does a large adsorbed molecule, far too high. The methods' agreement is therefore also counted without it. A value “on a cluster” is a hybrid's on the slab, corrected to the named method on a cluster that is cut from it, and so isn't independent of that hybrid's."}, {"for": ["H"], "about": "Plane-wave PAW DFT on slabs in the DFT code, with no zero-point terms. A learned potential proposed the structures, r²SCAN+rVV10 converged them, and any other method is a single point on those. This sort of step missed our check against measurements. Against 3 measured activation energies of hydrides' and HCl's sticking on Si(001) and Ge(001), with zero-point terms added and the lowest of our mechanisms for each, r²SCAN+rVV10 was off by 0.33 eV on average (98% of their mean size), and too low in each. On the same structures the error was 0.26 eV (77%) in HSE06-D3(BJ), 0.21 eV (62%) in rev-vdW-DF2, 0.19 eV (57%) in RPBE. An apparent activation energy of sticking is only a rough measure of the saddle's energy from the gas. RPBE has no dispersion term, so can put a state that dispersion binds, as it does a large adsorbed molecule, far too high. The methods' agreement is therefore also counted without it."}], "members": [{"member": "Br", "note": "Its own record lists a doubt.", "r²SCAN+rVV10": -2.51, "HSE06-D3(BJ)": -2.76, "rev-vdW-DF2": -2.25, "RPBE": -1.16, "ωB97M-V on a cluster": -2.67}, {"member": "Cl", "note": "Its own record lists a doubt.", "r²SCAN+rVV10": -2.67, "HSE06-D3(BJ)": -2.89, "rev-vdW-DF2": -2.44, "RPBE": -1.49, "ωB97M-V on a cluster": -2.8}, {"member": "H", "r²SCAN+rVV10": -2.68, "HSE06-D3(BJ)": -2.89, "rev-vdW-DF2": -2.49, "RPBE": -1.87}], "agreement": {"margin": 0.03, "all methods but RPBE and ωB97M-V on a cluster": {"on_each_member's_sign": {"agree": 3, "disagree": 0}, "on_each_pair's_order": {"agree": 2, "disagree": 0, "too_close_to_tell": 1}}, "all methods": {"on_each_member's_sign": {"agree": 3, "disagree": 0}, "on_each_pair's_order": {"agree": 2, "disagree": 0, "too_close_to_tell": 1}}, "HSE06-D3(BJ) against r²SCAN+rVV10": {"on_each_member's_sign": {"agree": 3, "disagree": 0}, "on_each_pair's_order": {"agree": 2, "disagree": 0, "too_close_to_tell": 1}, "mean_difference": -0.227, "mean_absolute_difference_as_percent_of_the_mean_size": 8.7, "mean_absolute_difference_in_changes_between_members_as_percent_of_their_mean_size": 23.5}, "rev-vdW-DF2 against r²SCAN+rVV10": {"on_each_member's_sign": {"agree": 3, "disagree": 0}, "on_each_pair's_order": {"agree": 2, "disagree": 0, "too_close_to_tell": 1}, "mean_difference": 0.227, "mean_absolute_difference_as_percent_of_the_mean_size": 8.7, "mean_absolute_difference_in_changes_between_members_as_percent_of_their_mean_size": 41.2}, "RPBE against r²SCAN+rVV10": {"on_each_member's_sign": {"agree": 3, "disagree": 0}, "on_each_pair's_order": {"agree": 2, "disagree": 0, "too_close_to_tell": 1}, "mean_difference": 1.11, "mean_absolute_difference_as_percent_of_the_mean_size": 42.5, "mean_absolute_difference_in_changes_between_members_as_percent_of_their_mean_size": 317.6}, "ωB97M-V on a cluster against r²SCAN+rVV10": {"on_each_member's_sign": {"agree": 2, "disagree": 0}, "on_each_pair's_order": {"agree": 1, "disagree": 0}, "mean_difference": -0.145, "mean_absolute_difference_as_percent_of_the_mean_size": 5.6, "mean_absolute_difference_in_changes_between_members_as_percent_of_their_mean_size": 18.8}}}]}